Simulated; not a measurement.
{"material": "ZrO2 with Al on 3.12% of the cation sites, Gd on 3.12% of the cation sites and compensating vacancies on 1.56% of the O sites, stress-free", "wanted": "its permittivity, stiffness and piezoelectric constants", "series": ["ZrO2 with 1 X on cation sites, 1 Gd on cation sites and 1 anion vacancy, in a cell of 32 formula units, stress-free: the element X changes", "ZrO2 with 1 Al on cation sites, 1 X on cation sites and 1 anion vacancy, in a cell of 32 formula units, stress-free: the element X changes", "Fluorite oxides with 1 Al on cation sites, 1 Gd on cation sites and 1 anion vacancy, in a cell of 32 formula units, stress-free: the host changes", "ZrO2 with n Al on cation sites, n Gd on cation sites and n anion vacancies, in a cell of 32 formula units, stress-free: the number n changes"], "method": "Plane-wave PAW DFT in our DFT code, at 0 K, in a neutral periodic cell of 32 formula units, Zr30AlGdO63, with a smooth cutoff centred at 570 eV (510 in HSE06). Structures were searched with the learned potential PET-MAD, and relaxed on the forces of r²SCAN+rVV10. The cations are in one fixed quasi-random arrangement. Vacancies and guest anions are on the lowest sites that a search of each stress-free phase found. The search for the tetragonal phase leans against forms in which Hf and Zr lose their eighth bond, so such a form can lie lower. The cell's edges are relaxed and its angles held, but for the monoclinic one. The 4f shell of Gd is held in the core. Values in r²SCAN, PBEsol, LDA and HSE06 are each relaxed again in that functional, on its own lattice. Gaps are between the last filled and the first empty level on four k-points that include Γ, after a search for lower electronic states. Optical permittivities and Born charges are by perturbation theory, on k-points that our DFT code refines. The ions' harmonic response, the stiffness and the Berry phases are by finite differences on the k-point (¼, ¼, ¼), and in HSE06 on those four points.", "definitions": "Permittivities are relative and at fixed strain, stiffnesses are at fixed field, and piezoelectric constants are the proper ones. All are those of one domain, with no part from moving walls, hopping defects or a change of phase. Axes 1, 2 and 3 are x, y and z, which lie along or near each cell's a, b and c. In the polar phase a is the long axis, and c points along the polarisation as counted from the fluorite structure. The tetragonal phase has a cell like the fluorite's, and its fourfold axis is that of its largest shift, which is usually a. d33f is along c, with the plane across it clamped. A mean is a third of the trace. The effective polar frequency is that at which one vibration with all the Born charges' strength would give the ions' part of the permittivity. The shifts are means along axis 3, for a field or a strain along it, and linearity is tested only there. Coordinations are Hoppe's effective ones.", "known_errors": ["Mean errors of r²SCAN+rVV10 against measurements at room temperature, with marks that were set beforehand: monoclinic and polar fluorites' static permittivity, 17% on 4 values (mark 25%); bulk yttria-stabilised zirconia's static permittivity, 21% on 4 values (mark 20%) and 44% on 1 change with doping, which misses; doped tetragonal and cubic films' static permittivity, 41% on 6 values (mark 25%), which misses; yttria-stabilised zirconia's optical permittivity, 9% on 1 value (mark 10%).", "For HfO2 and its alloys alone, the sizes were off by these amounts: static permittivity −31 to +145% (8 values).", "For ZrO2 and its alloys alone, the sizes were off by these amounts: static permittivity −11 to +27% (6 values); optical permittivity +9% (1 value).", "Laboratories differ by up to about half on these permittivities. Stiffnesses, piezoelectric constants, strained films and uncompensated vacancies weren't checked against measurements.", "Against denser k-meshes, in one or two doped cells, the semilocal permittivities, stiffnesses and e33 moved by 0.2% at most, and the shears' e by under 2%, but the one k-point splits tetragonal HfO2's two equal principal values by up to 6%.", "In 16 polar cells VASP, along our DFT code's patterns of shifts, differed on average by 2.9% in the ions' part of ε33, 3.7% in e33 and 0.6% in C33.", "In 3 doped hafnias, the standard deviation between two or three quasi-random arrangements was 0 to 2% in the monoclinic phase's mean static permittivity, 1 to 5% in the polar one's, 18 to 39% in the tetragonal one's and 7 to 43% in e33.", "In 5 doped zirconias, the standard deviation between two or three quasi-random arrangements was 0 to 1% in the monoclinic phase's mean static permittivity, 1 to 10% in the polar one's, 2 to 7% in the tetragonal one's and 3 to 32% in e33."], "phases": {"polar orthorhombic (Pca2₁)": {"mean_static_permittivity": {"r²SCAN+rVV10": 25.5, "r²SCAN": 26.3, "PBEsol": 26.8, "LDA": 25.1, "HSE06": 25.4}, "static_permittivity_11_22_33": {"r²SCAN+rVV10": [20.6, 26.9, 28.9], "r²SCAN": [21.0, 28.1, 29.9], "PBEsol": [21.9, 28.8, 29.7], "LDA": [20.6, 26.7, 28.1], "HSE06": [20.4, 27.1, 28.9]}, "mean_optical_permittivity": {"r²SCAN+rVV10": 4.94, "r²SCAN": 4.91, "PBEsol": 5.38, "LDA": 5.37, "HSE06": 4.58}, "e33_C_per_m2": {"r²SCAN+rVV10": -1.68, "r²SCAN": -1.5, "PBEsol": -1.59, "LDA": -1.84, "HSE06": -1.43}, "e31_C_per_m2": {"r²SCAN+rVV10": -1.66, "r²SCAN": -1.92, "PBEsol": -1.56, "LDA": -1.15, "HSE06": -2.01}, "e32_C_per_m2": {"r²SCAN+rVV10": -1.79, "r²SCAN": -1.76, "PBEsol": -1.7, "LDA": -1.68, "HSE06": -1.66}, "e15_C_per_m2": {"r²SCAN+rVV10": -0.19, "r²SCAN": -0.25, "PBEsol": -0.19, "LDA": -0.1, "HSE06": -0.28}, "e24_C_per_m2": {"r²SCAN+rVV10": 0.82, "r²SCAN": 0.82, "PBEsol": 0.86, "LDA": 0.89, "HSE06": 0.73}, "d33_pm_per_V": {"r²SCAN+rVV10": -2.8, "r²SCAN": -2.1, "PBEsol": -2.7, "LDA": -3.7, "HSE06": -1.8}, "d31_pm_per_V": {"r²SCAN+rVV10": -3.1, "r²SCAN": -4.7, "PBEsol": -2.9, "LDA": -0.8, "HSE06": -5.4}, "d32_pm_per_V": {"r²SCAN+rVV10": -2.8, "r²SCAN": -2.5, "PBEsol": -2.8, "LDA": -2.8, "HSE06": -2.0}, "d15_pm_per_V": {"r²SCAN+rVV10": -2.7, "r²SCAN": -3.9, "PBEsol": -2.8, "LDA": -1.2, "HSE06": -4.5}, "d24_pm_per_V": {"r²SCAN+rVV10": 10.7, "r²SCAN": 11.0, "PBEsol": 12.1, "LDA": 11.8, "HSE06": 9.5}, "d33f_pm_per_V": {"r²SCAN+rVV10": -4.56, "r²SCAN": -4.07, "PBEsol": -4.47, "LDA": -4.97, "HSE06": -3.75}, "C11_C22_C33_GPa": {"r²SCAN+rVV10": [331, 374, 371], "r²SCAN": [308, 373, 373], "PBEsol": [322, 362, 358], "LDA": [359, 380, 370], "HSE06": [302, 386, 386]}, "C23_C13_C12_GPa": {"r²SCAN+rVV10": [125, 102, 133], "r²SCAN": [126, 93, 123], "PBEsol": [124, 102, 131], "LDA": [131, 119, 150], "HSE06": [129, 89, 120]}, "C44_C55_C66_GPa": {"r²SCAN+rVV10": [78, 72, 108], "r²SCAN": [76, 65, 103], "PBEsol": [73, 68, 104], "LDA": [77, 77, 113], "HSE06": [79, 62, 103]}, "Hill_bulk_and_shear_moduli_GPa": {"r²SCAN+rVV10": [199, 97], "r²SCAN": [192, 93], "PBEsol": [195, 92], "LDA": [212, 98], "HSE06": [192, 94]}, "gap_eV": {"r²SCAN+rVV10": 4.04, "r²SCAN": 4.11, "PBEsol": 3.61, "LDA": 3.58, "HSE06": 5.27}, "lattice_constants_A": {"r²SCAN+rVV10": [5.278, 5.072, 5.103], "r²SCAN": [5.296, 5.083, 5.117], "PBEsol": [5.263, 5.062, 5.091], "LDA": [5.215, 5.028, 5.051], "HSE06": [5.281, 5.068, 5.102]}, "what_explains_them_in_r²SCAN+rVV10": {"volume_per_cation_site_A3": 34.15, "density_g_per_cm3": 5.969, "by_element": {"Al": {"coordination": 4.9, "bond_A": 1.882, "bader_charge_e": 2.57, "mean_born_charge_e": 3.12, "shift_against_O_pm_per_MV_per_cm": 0.84, "shift_against_O_pm_per_percent_of_strain": -1.44}, "Zr": {"coordination": 6.6, "bond_A": 2.14, "bader_charge_e": 2.69, "mean_born_charge_e": 5.34, "shift_against_O_pm_per_MV_per_cm": 1.03, "shift_against_O_pm_per_percent_of_strain": -1.2}, "Gd": {"coordination": 6.9, "bond_A": 2.293, "bader_charge_e": 2.21, "mean_born_charge_e": 4.05, "shift_against_O_pm_per_MV_per_cm": 1.19, "shift_against_O_pm_per_percent_of_strain": -1.92}, "O": {"coordination": 3.3, "bond_A": 2.132, "bader_charge_e": -1.36, "mean_born_charge_e": -2.66}}, "largest_shear_stress_that_the_held_shape_leaves_GPa": 0.9, "anions'_mean_polar_shift_A": 0.25, "vacancies'_and_guest_anions'_sites": [{"what": "anion vacancy", "bonded_sites": ["Al", "Zr", "Zr"], "nearest_dopant_A": 2.0}], "effective_polar_frequency_per_cm": 297, "ions'_part_of_the_permittivity_33": {"linear": 24.0, "between fields of ±1 MV/cm": 24.0}, "with_the_ions_clamped": {"e33_C_per_m2": 0.6, "C33_GPa": 421}, "ions'_part_of_e33_C_per_m2": {"linear": -2.27, "between strains of ±0.5%": -2.28}}}, "tetragonal (P4₂/nmc)": {"mean_static_permittivity": {"r²SCAN+rVV10": 41.9, "r²SCAN": 49.3, "PBEsol": 44.8, "LDA": 36.4, "HSE06": 47.2}, "static_permittivity's_principal_values": {"r²SCAN+rVV10": [19.8, 50.1, 55.9], "r²SCAN": [19.7, 59.8, 68.4], "PBEsol": [21.3, 53.4, 59.5], "LDA": [22.1, 42.8, 44.3], "HSE06": [19.8, 55.6, 66.2]}, "mean_optical_permittivity": {"r²SCAN+rVV10": 5.0, "r²SCAN": 4.97, "PBEsol": 5.47, "LDA": 5.48, "HSE06": 4.64}, "Hill_bulk_and_shear_moduli_GPa": {"r²SCAN+rVV10": [187, 66]}, "gap_eV": {"r²SCAN+rVV10": 4.43, "r²SCAN": 4.43, "PBEsol": 3.92, "LDA": 3.92, "HSE06": 5.58}, "lattice_constants_A": {"r²SCAN+rVV10": [5.194, 5.087, 5.086], "r²SCAN": [5.221, 5.098, 5.098], "PBEsol": [5.172, 5.075, 5.073], "LDA": [5.104, 5.039, 5.035], "HSE06": [5.198, 5.081, 5.081]}, "share_of_Hf_and_Zr_with_eight_bonds_of_those_that_vacancies_allow": {"r²SCAN+rVV10": 0.95, "r²SCAN": 0.95, "PBEsol": 0.95, "LDA": 0.95, "HSE06": 0.95}, "what_explains_them_in_r²SCAN+rVV10": {"volume_per_cation_site_A3": 33.6, "density_g_per_cm3": 6.068, "by_element": {"Al": {"coordination": 4.0, "bond_A": 1.819, "bader_charge_e": 2.59, "mean_born_charge_e": 3.21, "shift_against_O_pm_per_MV_per_cm": 0.88}, "Zr": {"coordination": 6.6, "bond_A": 2.149, "bader_charge_e": 2.69, "mean_born_charge_e": 5.39, "shift_against_O_pm_per_MV_per_cm": 1.98}, "Gd": {"coordination": 7.8, "bond_A": 2.351, "bader_charge_e": 2.22, "mean_born_charge_e": 4.05, "shift_against_O_pm_per_MV_per_cm": 1.23}, "O": {"coordination": 3.2, "bond_A": 2.138, "bader_charge_e": -1.36, "mean_born_charge_e": -2.68}}, "largest_shear_stress_that_the_held_shape_leaves_GPa": 0.7, "anions'_mean_tetragonal_shift_along_a_b_c_A": [0.26, 0.05, 0.01], "vacancies'_and_guest_anions'_sites": [{"what": "anion vacancy", "bonded_sites": ["Zr", "Zr", "Zr", "Zr"], "nearest_dopant_A": 4.3}], "effective_polar_frequency_per_cm": 223, "ions'_part_of_the_permittivity_33": {"linear": 47.9, "between fields of ±1 MV/cm": 47.9}}}, "monoclinic (P2₁/c)": {"mean_static_permittivity": {"r²SCAN+rVV10": 19.7, "r²SCAN": 20.1, "PBEsol": 20.8, "LDA": 19.5, "HSE06": 19.4}, "static_permittivity's_principal_values": {"r²SCAN+rVV10": [16.7, 20.8, 21.7], "r²SCAN": [17.1, 21.2, 22.1], "PBEsol": [17.6, 21.9, 22.9], "LDA": [16.4, 20.4, 21.6], "HSE06": [16.8, 20.2, 21.1]}, "mean_optical_permittivity": {"r²SCAN+rVV10": 4.81, "r²SCAN": 4.78, "PBEsol": 5.22, "LDA": 5.21, "HSE06": 4.45}, "Hill_bulk_and_shear_moduli_GPa": {"r²SCAN+rVV10": [174, 92]}, "gap_eV": {"r²SCAN+rVV10": 4.17, "r²SCAN": 4.16, "PBEsol": 3.67, "LDA": 3.67, "HSE06": 5.27}, "lattice_constants_A": {"r²SCAN+rVV10": [5.281, 5.141, 5.223], "r²SCAN": [5.313, 5.164, 5.224], "PBEsol": [5.284, 5.139, 5.206], "LDA": [5.231, 5.096, 5.174], "HSE06": [5.309, 5.161, 5.198]}, "what_explains_them_in_r²SCAN+rVV10": {"angles_deg": [90.0, 90.0, 99.3], "volume_per_cation_site_A3": 34.99, "density_g_per_cm3": 5.827, "by_element": {"Al": {"coordination": 4.9, "bond_A": 1.905, "bader_charge_e": 2.59, "mean_born_charge_e": 3.35, "shift_against_O_pm_per_MV_per_cm": 0.55}, "Zr": {"coordination": 6.6, "bond_A": 2.139, "bader_charge_e": 2.68, "mean_born_charge_e": 5.26, "shift_against_O_pm_per_MV_per_cm": 0.59}, "Gd": {"coordination": 6.8, "bond_A": 2.288, "bader_charge_e": 2.2, "mean_born_charge_e": 3.99, "shift_against_O_pm_per_MV_per_cm": 0.51}, "O": {"coordination": 3.4, "bond_A": 2.133, "bader_charge_e": -1.35, "mean_born_charge_e": -2.62}}, "largest_shear_stress_that_the_held_shape_leaves_GPa": 0.5, "vacancies'_and_guest_anions'_sites": [{"what": "anion vacancy", "bonded_sites": ["Al", "Zr", "Zr"], "nearest_dopant_A": 2.0}], "effective_polar_frequency_per_cm": 344, "ions'_part_of_the_permittivity_33": {"linear": 15.8, "between fields of ±1 MV/cm": 15.8}}}}, "changes": {"from": "ZrO2, stress-free", "the polar phase's mean static permittivity": {"r²SCAN+rVV10": 0.5, "r²SCAN": 0.5, "PBEsol": 0.4, "LDA": 0.6, "HSE06": 0.6, "methods_agree_on_the_sign": "yes"}, "the polar phase's e33, in C/m²": {"r²SCAN+rVV10": -0.02, "r²SCAN": -0.02, "PBEsol": -0.03, "LDA": -0.06, "HSE06": -0.02, "methods_agree_on_the_sign": "yes"}, "the polar phase's d33 with its plane clamped, in pm/V": {"r²SCAN+rVV10": -0.13, "r²SCAN": -0.17, "PBEsol": -0.18, "LDA": -0.21, "HSE06": -0.19, "methods_agree_on_the_sign": "yes"}, "the tetragonal phase's mean static permittivity": {"r²SCAN+rVV10": -6.8, "r²SCAN": -7.5, "PBEsol": -6.7, "LDA": -3.8, "HSE06": -5.1, "methods_agree_on_the_sign": "yes"}, "the monoclinic phase's mean static permittivity": {"r²SCAN+rVV10": -0.1, "r²SCAN": 0.0, "PBEsol": 0.2, "LDA": 0.0, "HSE06": 0.2, "methods_agree_on_the_sign": "too close to tell"}}, "r²SCAN+rVV10_structure_of_the_polar_phase": {"cell_A": [[10.556, 0.0, 0.0], [0.0, 10.145, 0.0], [0.0, 0.0, 10.206]], "fractional_positions": {"Al": "0.9462 0.9710 0.9661", "Zr": "0.9862 0.9907 0.5035; 0.0124 0.7610 0.7563; 0.0189 0.7593 0.2483; 0.9874 0.4870 0.0021; 0.9868 0.4953 0.5025; 0.0135 0.2565 0.7518; 0.0121 0.2643 0.2662; 0.7580 0.9953 0.7426; 0.7761 0.9918 0.2426; 0.7342 0.7542 0.0024; 0.7359 0.7588 0.4972; 0.7680 0.4925 0.2515; 0.7400 0.2556 0.0008; 0.7349 0.2570 0.4997; 0.4841 0.9922 0.0024; 0.4853 0.9883 0.5011; 0.5137 0.7600 0.7522; 0.5174 0.7591 0.2529; 0.4903 0.4948 0.0001; 0.4855 0.4901 0.4997; 0.5153 0.2587 0.7483; 0.5198 0.2569 0.2498; 0.2611 0.9947 0.7548; 0.2666 0.9899 0.2561; 0.2335 0.7594 0.0049; 0.2339 0.7588 0.5060; 0.2629 0.4994 0.7487; 0.2666 0.4932 0.2485; 0.2541 0.2624 0.9894; 0.2371 0.2582 0.5015", "Gd": "0.7622 0.4938 0.7502", "O": "0.8503 0.8595 0.8682; 0.8844 0.8541 0.6212; 0.8670 0.8562 0.3675; 0.8968 0.8570 0.1110; 0.9385 0.5983 0.8359; 0.8232 0.5936 0.5573; 0.9373 0.5884 0.3181; 0.8186 0.5879 0.0729; 0.8755 0.3462 0.8812; 0.8889 0.3511 0.6207; 0.8673 0.3565 0.3771; 0.8898 0.3531 0.1299; 0.9325 0.0836 0.8166; 0.8174 0.0890 0.5672; 0.9376 0.0911 0.3230; 0.8489 0.0919 0.0629; 0.6056 0.9025 0.8729; 0.6330 0.8891 0.6230; 0.6171 0.8942 0.3742; 0.6424 0.8932 0.1242; 0.6731 0.6695 0.8326; 0.5717 0.6540 0.5759; 0.6835 0.6583 0.3209; 0.5681 0.6584 0.0777; 0.6112 0.3845 0.8797; 0.6276 0.3847 0.6176; 0.6168 0.3914 0.3726; 0.6419 0.3911 0.1244; 0.6836 0.1596 0.8222; 0.5716 0.1494 0.5769; 0.6896 0.1578 0.3170; 0.5763 0.1524 0.0759; 0.3572 0.8634 0.8777; 0.3827 0.8586 0.6277; 0.3667 0.8540 0.3780; 0.3923 0.8587 0.1264; 0.4311 0.5950 0.8247; 0.3211 0.5926 0.5729; 0.4330 0.5895 0.3203; 0.3180 0.5881 0.0725; 0.3677 0.3647 0.8691; 0.3836 0.3564 0.6229; 0.3649 0.3561 0.3716; 0.3945 0.3568 0.1206; 0.4233 0.1034 0.8346; 0.3190 0.0932 0.5796; 0.4349 0.0925 0.3263; 0.3082 0.0937 0.0784; 0.0935 0.8934 0.8973; 0.1335 0.8946 0.6350; 0.1163 0.8907 0.3840; 0.1498 0.8788 0.1412; 0.1845 0.6676 0.8225; 0.0717 0.6569 0.5814; 0.1846 0.6543 0.3308; 0.0772 0.6427 0.0835; 0.1210 0.3969 0.8751; 0.1366 0.3913 0.6258; 0.1171 0.3950 0.3763; 0.1366 0.3567 0.1235; 0.1745 0.1559 0.8350; 0.0704 0.1564 0.5734; 0.1795 0.1561 0.3232"}}, "run_times": ["one phase's search with PET-MAD, and its r²SCAN+rVV10 relaxations in our DFT code, 6 runs (95 atoms): 750 to 2,843 s each on 8 vCPUs (AMD EPYC).", "r²SCAN+rVV10 relaxations and responses to fields and strains, for 3 phases, in our DFT code (95 atoms): 3,360 s on 16 vCPUs (AMD EPYC).", "the phases relaxed again in r²SCAN, in our DFT code, with steps from PET-MAD (95 atoms): 232 s on 8 vCPUs (AMD EPYC).", "r²SCAN relaxations and responses to fields and strains, for 3 phases, in our DFT code (95 atoms): 1,691 s on 16 vCPUs (AMD EPYC).", "the phases relaxed again in PBEsol, in our DFT code, with steps from PET-MAD (95 atoms): 157 s on 8 vCPUs (AMD EPYC).", "PBEsol relaxations and responses to fields and strains, for 3 phases, in our DFT code (95 atoms): 1,516 s on 16 vCPUs (AMD EPYC).", "the phases relaxed again in LDA, in our DFT code, with steps from PET-MAD (95 atoms): 216 s on 8 vCPUs (AMD EPYC).", "LDA relaxations and responses to fields and strains, for 3 phases, in our DFT code (95 atoms): 1,186 s on 16 vCPUs (AMD EPYC).", "HSE06 relaxations and responses to fields and strains, for 3 phases, in our DFT code (95 atoms): 344 s on one H200."]}